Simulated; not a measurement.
{"formula": "Y6BiP4", "space_group": "Cmcm", "property": "magnetic moments under pressure", "method": {"name": "r²SCAN+rVV10, from cells of slightly less and more volume with the shape and atoms relaxed, at 0 K", "program": "dft", "known_error": "In our tests of r²SCAN on three strongly magnetic metals, the net moment's fall with pressure was within 12% of the measured one in two of them, but three times too small in YFe₂, and in 29 crystals whose d ln m/d ln V was 1 or more, another meta-GGA found no magnetic order in half, and typically differed by a factor of two in the rest."}, "notes": ["The values leave out spin–orbit coupling."], "caution": "The crystal's structure or ground state is in some doubt; see the notes after the results.", "values": {"log_moment_slope_with_log_volume": -0.12, "hydrostatic_bulk_modulus_GPa": 78.6}, "structure": {"cell": {"a": 4.07, "b": 13.222, "c": 20.385}, "sites": [["Y", "4a", 0, 0, 0], ["Y", "4c", 0, 0.1613, 0.25], ["Y", "8f", 0, 0.2718, 0.5808], ["Y", "8f", 0, 0.4626, 0.1575], ["Bi", "4c", 0, 0.8381, 0.25], ["P", "8f", 0, 0.0942, 0.1241], ["P", "8f", 0, 0.3629, 0.0418]], "relaxed_in": "r²SCAN+rVV10", "starting_structure": "a calculated one from the Alexandria database"}, "ground_state": {"method": "r²SCAN+rVV10", "program": "dft", "energy_above_hull_meV_per_atom": 0, "magnetic_order": "antiferromagnetic"}, "notes_on_the_results": {"notes": ["With 2% less and more volume (steps of 0.02 in ln V), and the shape and atoms relaxed, in the same magnetic order, the pressure changes by +1.64 and −1.51 GPa, which is a bulk modulus of 78.6 GPa. Each 1% of volume changes a by 0.30%, b by 0.34% and c by 0.36%.", "The integral of the spin density's size, which is 0.08 μB per atom, changes by +0.22% when squeezed and by −0.26% when stretched, so d ln m/d ln V is −0.12.", "The remaining notes are on the crystal's structure and ground state.", "DFT often gives a metal weak moments that the real one lacks, so this one's may not be real."]}, "run_times": {"this_property": ["r²SCAN+rVV10 relaxation in a fixed cell, 6 runs (44 atoms, 84 k-points, spin-polarised): from 3.6 min (3 steps) to 7.0 min (4 steps) on 16 vCPUs (Intel Xeon), summing to 32 min."]}}